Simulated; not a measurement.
{"material": "amorphous SiO₂/largely crystalline HfO₂ with an oxide layer of 75% Ra and 25% Dy", "family": "dipole layers between amorphous silica and largely crystalline hafnia", "design": {"dopant": "Ra", "codopant": "Dy", "share": 25}, "added_cations_1e14_per_cm2": {"Dy": 1.81, "Ra": 5.44}, "method": "Learned potentials made this structure. NEP89 quenched the two films, and PET-MAD relaxed them, and then, with every mass set to 25 u, melted the middle of the stack at 5000 K, held it at 3200 K for 4.5 ps, cooled it to 1400 K in 9 ps and then to 100 K, and relaxed it. r²SCAN in our DFT code at 500 eV (PAW, Γ point, dipole correction) then relaxed it for up to 12 steps, towards 0.12 eV/Å. Atoms tagged 0 stayed where the potentials put them, and those tagged 2 moved as one body. The undoped stacks' and crystalline oxides' values were calculated beforehand in our DFT code, with the same PAW files. A threshold shift is the vacuum step of a blank, which is the same stack with a layer of HfO₂, less this stack's. The learned potential is poor for open 4f shells, so it melted Y in place of Dy, and only the DFT relaxation tells the two apart. There Dy is trivalent, with its 4f electrons held in the core, so their levels are left out of the gap.", "check_against_measurements": "This method missed its check: for six elements, differences between mean shifts were 0.32 V off, where 0.25 was allowed and predicting no change gives 0.44. That supports a large change's direction, and not its size. The other quantities are unchecked. Measured with Dy alone, in other stacks: about −0.25 V from a 1 nm cap, of which an unknown share reached the interface (Van Elshocht et al., Journal of Vacuum Science and Technology B 27, 209, 2009). No measured shift was compared for Ra.", "limits": "There is no silicon channel, gate metal or fixed charge, and the layer was put at the interface by hand. The potentials have no explicit long-range electrostatics. PET-MAD's energies favour large dipoles more than r²SCAN's do, so it probably exaggerates differences between layers. The slab's free faces can set its gap. The melt's height is fixed by an assumed volume for each oxide, which the added thickness mostly repeats.", "note": "This is one small glass. Its step scatters from glass to glass by 0.6 to 1.2 V, depending on the layer, so only the mean of many is a prediction. A state's shares are as our DFT code divides it among the atoms, and another division would give other shares.", "caution": "Some of these results are doubtful; see the notes after them.", "zero_of_the_shifts": "The blank only adds HfO₂ to HfO₂, which should shift nothing, yet its vacuum step lies 0.26 ± 0.05 V from that of the stack with no layer, for an unknown cause. So the zero of these shifts is unsure by about that much, and those from the blank were mostly more negative than the measured ones.", "threshold_shift_of_all_cells_V": {"mean": -1.025, "standard_error": 0.08, "cells": 124, "mean_from_the_stack_with_no_layer": -0.768}, "r2SCAN": {"vacuum_step_hafnia_less_silica_eV": -1.486, "slab_gap_eV": 3.819, "highest_filled_state_shares": {"O": 0.94, "Si": 0.01, "Hf": 0.02, "Ra": 0.01, "Dy": 0.02}, "lowest_empty_state_shares": {"O": 0.56, "Si": 0.02, "Hf": 0.14, "Ra": 0.27, "Dy": 0.02}, "threshold_shift_V": -0.154, "largest_force_left_eV_per_angstrom": 0.428, "dopants": {"Dy": {"effective_coordination_number": 5.65, "oxygen_bond_angstrom": 2.283, "share_of_its_oxygens_on_Si": 0.08, "share_of_its_oxygens_on_Hf": 0.92}, "Ra": {"effective_coordination_number": 5.8, "oxygen_bond_angstrom": 2.768, "share_of_its_oxygens_on_Si": 0.29, "share_of_its_oxygens_on_Hf": 0.81}}, "Si_O_Si_bridges": 46, "oxygens_on_one_Si": 5, "O_O_bonds": 0}, "HSE06_on_that_structure": {"vacuum_step_hafnia_less_silica_eV": -1.614, "slab_gap_eV": 4.726}, "structure_from_the_learned_potentials": {"cell_angstrom": [10.5, 10.5, 30.0], "elements": "O O Si O Si O Si O O O O Si O Si O O Si O O O O O O Si O O O O Si O O O Si Si Si O O Si O O Si O Si O O Si Si O O Si O Si Si O Si Si O O O O O O O O O O O Si O O Si Si O O Hf Hf O O O Hf Hf O O O O Hf Hf O Hf O Hf Hf O O O O O O O Hf Hf O O O O O O O O O Hf Hf O O O Hf Hf O O Hf O Hf O O O O Hf O Hf Hf O Hf Hf O O O O O Hf O Hf O O O O Ra O Ra Ra O O Ra Dy Ra O O O O Ra O Dy", "tags": "00001100111011010101000000110000100001011011001110101111010001100100101011122122111212212221211121221111211112211212122221222111222112221212122111111111111111111", "positions_angstrom": [[2.664, 7.051, 7.557], [5.564, 3.476, 8.028], [6.219, 0.589, 7.058], [2.446, 10.055, 8.968], [2.769, 3.346, 13.488], [7.359, 10.01, 10.374], [6.163, 3.412, 6.528], [1.375, 8.033, 5.524], [0.517, 0.986, 11.459], [6.656, 6.569, 10.072], [10.133, 8.146, 12.479], [8.824, 4.387, 7.346], [5.309, 6.04, 12.229], [4.88, 2.356, 11.712], [7.292, 1.156, 8.17], [0.524, 5.874, 11.189], [5.41, 6.345, 6.034], [4.057, 6.98, 9.98], [6.736, 7.254, 5.725], [9.736, 10.373, 9.345], [0.376, 8.959, 7.776], [8.032, 5.595, 8.026], [9.531, 3.603, 8.586], [0.558, 3.048, 8.608], [3.46, 4.846, 8.607], [6.916, 9.828, 6.324], [2.102, 2.775, 14.828], [9.126, 1.054, 12.985], [0.179, 8.973, 6.177], [4.008, 6.889, 5.34], [3.392, 2.081, 8.628], [5.607, 4.732, 5.71], [0.677, 4.271, 11.391], [7.649, 8.38, 6.516], [3.836, 6.4, 8.484], [9.908, 4.815, 6.205], [5.872, 1.86, 6.061], [9.65, 1.852, 11.683], [5.21, 6.528, 7.633], [0.88, 8.497, 10.323], [5.432, 4.746, 13.223], [7.77, 8.082, 8.126], [5.383, 7.057, 10.902], [9.13, 7.105, 10.103], [9.162, 8.438, 5.878], [3.307, 0.58, 8.006], [7.921, 6.815, 9.091], [5.926, 3.313, 12.603], [3.955, 4.472, 13.898], [0.934, 4.253, 6.1], [1.847, 4.17, 12.491], [4.21, 3.451, 8.892], [6.324, 10.001, 11.626], [5.449, 0.892, 11.414], [0.759, 9.638, 9.16], [8.247, 0.572, 9.471], [0.987, 2.714, 5.478], [4.6, 3.33, 10.47], [1.383, 4.032, 7.629], [1.86, 5.415, 5.466], [4.829, 0.07, 7.754], [1.131, 3.393, 10.082], [8.557, 1.833, 10.458], [2.594, 0.757, 6.551], [7.766, 3.491, 6.546], [3.59, 2.192, 12.682], [0.278, 0.039, 5.671], [2.464, 6.873, 5.937], [5.468, 8.573, 11.476], [0.528, 1.597, 7.86], [10.404, 7.392, 11.059], [1.073, 1.298, 6.33], [1.2, 7.214, 17.076], [10.243, 1.501, 18.768], [8.874, 5.394, 20.529], [2.471, 8.738, 24.239], [1.001, 8.741, 22.846], [7.377, 1.338, 19.778], [8.972, 8.749, 22.638], [2.473, 1.736, 24.238], [0.8, 10.307, 19.175], [2.404, 0.153, 20.429], [1.866, 10.288, 17.44], [1.326, 10.49, 24.66], [10.044, 8.781, 18.735], [2.472, 5.234, 24.236], [10.389, 3.488, 23.123], [2.631, 3.247, 20.039], [7.726, 5.24, 24.223], [3.77, 6.987, 24.609], [5.135, 6.989, 23.133], [3.68, 1.68, 20.56], [3.769, 10.487, 24.614], [5.086, 3.291, 20.997], [7.228, 6.705, 16.931], [6.698, 10.078, 16.563], [8.972, 1.739, 22.641], [6.389, 5.114, 14.475], [1.004, 5.237, 22.84], [5.133, 10.488, 23.136], [3.61, 4.975, 20.462], [4.187, 6.75, 16.972], [4.962, 10.43, 21.034], [4.541, 7.031, 20.782], [3.718, 8.742, 22.653], [7.4, 6.618, 20.088], [10.3, 6.873, 20.979], [4.74, 1.606, 18.766], [6.753, 9.939, 13.173], [6.248, 8.74, 22.84], [5.136, 3.488, 23.133], [7.454, 4.912, 16.202], [7.985, 3.74, 19.828], [6.25, 1.737, 22.846], [5.026, 4.818, 19.011], [10.391, 6.989, 23.122], [2.899, 8.189, 17.394], [9.023, 6.992, 24.591], [6.579, 10.486, 24.658], [7.725, 8.74, 24.225], [8.976, 5.241, 22.638], [3.708, 8.913, 20.559], [1.325, 3.489, 24.66], [9.021, 10.491, 24.601], [3.722, 1.735, 22.652], [4.407, 1.441, 15.924], [0.344, 10.047, 12.923], [3.824, 9.361, 16.032], [7.727, 1.738, 24.229], [10.387, 10.491, 23.126], [3.77, 3.484, 24.609], [4.995, 0.137, 17.246], [9.188, 1.954, 20.464], [6.25, 5.24, 22.839], [6.58, 3.492, 24.654], [1.328, 6.986, 24.654], [2.223, 5.76, 19.329], [9.02, 3.49, 24.594], [0.624, 6.964, 19.128], [3.722, 5.235, 22.653], [6.281, 2.975, 19.255], [1.004, 1.74, 22.844], [6.581, 6.99, 24.653], [6.582, 3.45, 17.235], [9.174, 4.309, 15.802], [5.442, 8.085, 14.525], [2.118, 8.424, 19.37], [7.342, 1.499, 14.686], [7.782, 9.228, 20.319], [10.181, 3.597, 21.034], [9.78, 5.557, 18.689], [3.91, 3.989, 16.663], [2.313, 0.461, 15.252], [0.415, 3.605, 17.448], [4.624, 8.928, 18.658], [10.102, 0.138, 20.953], [2.222, 9.97, 13.381], [9.882, 3.469, 11.965], [9.471, 8.393, 16.122], [0.112, 10.343, 14.902], [5.768, 6.844, 18.621]]}, "structure_after_r2SCAN": {"cell_angstrom": [10.5, 10.5, 30.0], "elements": "O O Si O Si O Si O O O O Si O Si O O Si O O O O O O Si O O O O Si O O O Si Si Si O O Si O O Si O Si O O Si Si O O Si O Si Si O Si Si O O O O O O O O O O O Si O O Si Si O O Hf Hf O O O Hf Hf O O O O Hf Hf O Hf O Hf Hf O O O O O O O Hf Hf O O O O O O O O O Hf Hf O O O Hf Hf O O Hf O Hf O O O O Hf O Hf Hf O Hf Hf O O O O O Hf O Hf O O O O Ra O Ra Ra O O Ra Dy Ra O O O O Ra O Dy", "tags": "00001100111011010101000000110000100001011011001110101111010001100100101011122122111212212221211121221111211112211212122221222111222112221212122111111111111111111", "positions_angstrom": [[2.664, 7.051, 7.557], [5.564, 3.476, 8.028], [6.219, 0.589, 7.058], [2.446, 10.055, 8.968], [2.837, 3.316, 13.484], [7.155, 9.892, 10.164], [6.163, 3.412, 6.528], [1.375, 8.033, 5.524], [0.608, 0.568, 10.725], [6.623, 6.595, 10.061], [10.331, 7.816, 12.51], [8.824, 4.387, 7.346], [5.273, 5.988, 12.168], [4.847, 2.312, 11.63], [7.292, 1.156, 8.17], [0.521, 5.693, 11.025], [5.41, 6.345, 6.034], [4.032, 6.996, 9.969], [6.736, 7.254, 5.725], [9.518, 10.217, 9.103], [0.376, 8.959, 7.776], [8.032, 5.595, 8.026], [9.531, 3.603, 8.586], [0.558, 3.048, 8.608], [3.46, 4.846, 8.607], [6.916, 9.828, 6.324], [2.25, 2.63, 14.799], [9.781, 0.715, 12.783], [0.179, 8.973, 6.177], [4.008, 6.889, 5.34], [3.392, 2.081, 8.628], [5.607, 4.732, 5.71], [0.759, 4.126, 11.352], [7.649, 8.38, 6.516], [3.836, 6.4, 8.484], [9.908, 4.815, 6.205], [5.872, 1.86, 6.061], [9.904, 1.512, 11.394], [5.21, 6.528, 7.633], [0.791, 8.49, 10.344], [5.461, 4.687, 13.124], [7.77, 8.082, 8.126], [5.342, 7.05, 10.911], [9.105, 7.034, 10.124], [9.162, 8.438, 5.878], [3.307, 0.58, 8.006], [7.894, 6.816, 9.089], [5.926, 3.227, 12.517], [4.026, 4.41, 13.869], [0.934, 4.253, 6.1], [1.834, 4.151, 12.552], [4.21, 3.451, 8.892], [6.211, 10.005, 11.467], [5.308, 0.857, 11.19], [0.682, 9.766, 9.21], [8.139, 0.446, 9.402], [0.987, 2.714, 5.478], [4.561, 3.378, 10.465], [1.383, 4.032, 7.629], [1.86, 5.415, 5.466], [4.829, 0.07, 7.754], [1.264, 3.306, 10.032], [8.548, 1.59, 10.503], [2.594, 0.757, 6.551], [7.766, 3.491, 6.546], [3.551, 2.153, 12.598], [0.278, 0.039, 5.671], [2.464, 6.873, 5.937], [5.444, 8.535, 11.544], [0.528, 1.597, 7.86], [10.439, 7.229, 11.002], [1.073, 1.298, 6.33], [2.122, 6.948, 16.673], [11.063, 1.333, 18.343], [9.714, 5.212, 20.045], [3.283, 8.609, 23.836], [1.813, 8.612, 22.442], [8.17, 1.234, 19.467], [9.784, 8.62, 22.235], [3.285, 1.607, 23.835], [1.644, 10.165, 18.731], [3.21, 0.034, 20.065], [2.974, 10.292, 17.17], [2.138, 10.36, 24.256], [10.93, 8.63, 18.252], [3.284, 5.105, 23.833], [11.201, 3.358, 22.72], [3.464, 3.167, 19.692], [8.538, 5.11, 23.82], [4.582, 6.858, 24.206], [5.947, 6.859, 22.73], [4.477, 1.565, 20.163], [4.581, 10.358, 24.211], [5.931, 3.166, 20.616], [7.941, 6.635, 16.561], [7.058, 10.18, 16.094], [9.784, 1.609, 22.238], [6.538, 5.055, 14.248], [1.816, 5.108, 22.437], [5.945, 10.359, 22.732], [4.48, 4.871, 20.105], [5.058, 6.57, 16.613], [5.767, 10.322, 20.632], [5.377, 6.92, 20.44], [4.53, 8.613, 22.25], [8.214, 6.408, 19.722], [11.113, 6.706, 20.563], [5.474, 1.56, 18.348], [6.905, 10.144, 12.882], [7.06, 8.61, 22.436], [5.948, 3.358, 22.729], [7.785, 4.867, 15.792], [8.921, 3.569, 19.115], [7.062, 1.607, 22.443], [5.892, 4.705, 18.654], [11.203, 6.859, 22.718], [3.766, 7.988, 16.962], [9.835, 6.862, 24.188], [7.392, 10.357, 24.254], [8.537, 8.61, 23.821], [9.788, 5.111, 22.235], [4.52, 8.811, 20.141], [2.137, 3.359, 24.256], [9.833, 10.362, 24.198], [4.534, 1.606, 22.249], [4.827, 1.43, 15.451], [0.779, 9.728, 12.555], [4.388, 9.157, 15.455], [8.539, 1.608, 23.826], [11.199, 10.362, 22.723], [4.582, 3.355, 24.205], [5.347, 0.151, 16.802], [10.016, 1.788, 20.023], [7.062, 5.11, 22.435], [7.392, 3.363, 24.251], [2.14, 6.856, 24.251], [3.137, 5.694, 18.972], [9.832, 3.361, 24.191], [1.478, 6.834, 18.737], [4.534, 5.105, 22.249], [7.106, 2.847, 18.84], [1.816, 1.61, 22.441], [7.394, 6.861, 24.249], [7.238, 3.265, 16.833], [9.45, 4.459, 15.063], [6.466, 8.06, 14.379], [2.928, 8.31, 18.98], [7.742, 1.573, 14.329], [8.676, 9.043, 19.899], [10.926, 3.462, 20.639], [10.613, 5.495, 18.232], [4.274, 3.873, 16.665], [2.885, 0.268, 14.714], [0.552, 3.393, 16.789], [5.406, 8.784, 18.26], [10.944, -0.001, 20.541], [2.645, 9.962, 12.745], [10.078, 3.109, 11.815], [10.366, 7.658, 15.583], [0.823, 9.851, 14.56], [6.561, 6.75, 18.308]]}, "notes_on_the_results": {"known_limit": "Where our DFT code holds a lanthanide's 4f shell in the core, it uses pslibrary's PAW files with an added f projector. That projector was set by agreement with VASP, so a repeat in VASP isn't wholly independent. "}, "run_times": ["melt and quench of 2 cells with the learned potential PET-MAD, 64 runs (161 atoms): 2,037 to 5,938 s each on 4 vCPUs (AMD EPYC, Intel Xeon).", "r²SCAN relaxation in our DFT code, 127 runs (161 atoms): 320 to 2,757 s each on 16 vCPUs (AMD EPYC, Intel Xeon).", "HSE06 single point in our DFT code, 4 runs (161 atoms): 553 to 1,303 s each on 16 vCPUs (AMD EPYC, Intel Xeon)."]}